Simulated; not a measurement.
{"material": "amorphous SiO₂/largely crystalline HfO₂ with an oxide layer of 75% B and 25% Pm", "family": "dipole layers between amorphous silica and largely crystalline hafnia", "design": {"dopant": "B", "codopant": "Pm", "share": 25}, "added_cations_1e14_per_cm2": {"B": 5.44, "Pm": 1.81}, "method": "Learned potentials made this structure. NEP89 quenched the two films, and PET-MAD relaxed them, and then, with every mass set to 25 u, melted the middle of the stack at 5000 K, held it at 3200 K for 4.5 ps, cooled it to 1400 K in 9 ps and then to 100 K, and relaxed it. r²SCAN in our DFT code at 500 eV (PAW, Γ point, dipole correction) then relaxed it for up to 12 steps, towards 0.12 eV/Å. Atoms tagged 0 stayed where the potentials put them, and those tagged 2 moved as one body. The undoped stacks' and crystalline oxides' values were calculated beforehand in our DFT code, with the same PAW files. A threshold shift is the vacuum step of a blank, which is the same stack with a layer of HfO₂, less this stack's. The learned potential is poor for open 4f shells, so it melted La in place of Pm, and only the DFT relaxation tells the two apart. There Pm is trivalent, with its 4f electrons held in the core, so their levels are left out of the gap.", "check_against_measurements": "This method missed its check: for six elements, differences between mean shifts were 0.32 V off, where 0.25 was allowed and predicting no change gives 0.44. That supports a large change's direction, and not its size. The other quantities are unchecked. No measured shift was compared for B. No measured shift was compared for Pm.", "limits": "There is no silicon channel, gate metal or fixed charge, and the layer was put at the interface by hand. The potentials have no explicit long-range electrostatics. PET-MAD's energies favour large dipoles more than r²SCAN's do, so it probably exaggerates differences between layers. The slab's free faces can set its gap. The melt's height is fixed by an assumed volume for each oxide, which the added thickness mostly repeats.", "note": "This is one small glass. Its step scatters from glass to glass by 0.6 to 1.2 V, depending on the layer, so only the mean of many is a prediction. A state's shares are as our DFT code divides it among the atoms, and another division would give other shares.", "caution": "Some of these results are doubtful; see the notes after them.", "zero_of_the_shifts": "The blank only adds HfO₂ to HfO₂, which should shift nothing, yet its vacuum step lies 0.26 ± 0.05 V from that of the stack with no layer, for an unknown cause. So the zero of these shifts is unsure by about that much, and those from the blank were mostly more negative than the measured ones.", "threshold_shift_of_all_cells_V": {"mean": -0.311, "standard_error": 0.077, "cells": 128, "mean_from_the_stack_with_no_layer": -0.047}, "r2SCAN": {"vacuum_step_hafnia_less_silica_eV": 0.01, "slab_gap_eV": 3.791, "highest_filled_state_shares": {"O": 0.95, "Si": 0.0, "Hf": 0.05, "B": 0.0, "Pm": 0.0}, "lowest_empty_state_shares": {"O": 0.63, "Si": 0.36, "Hf": 0.0, "B": 0.0, "Pm": 0.0}, "threshold_shift_V": -1.503, "largest_force_left_eV_per_angstrom": 0.176, "dopants": {"B": {"effective_coordination_number": 3.09, "oxygen_bond_angstrom": 1.389, "share_of_its_oxygens_on_Si": 0.18, "share_of_its_oxygens_on_Hf": 0.71}, "Pm": {"effective_coordination_number": 5.21, "oxygen_bond_angstrom": 2.375, "share_of_its_oxygens_on_Si": 0.17, "share_of_its_oxygens_on_Hf": 0.83}}, "Si_O_Si_bridges": 44, "oxygens_on_one_Si": 7, "O_O_bonds": 0}, "HSE06_on_that_structure": {"vacuum_step_hafnia_less_silica_eV": -0.084, "slab_gap_eV": 4.869}, "structure_from_the_learned_potentials": {"cell_angstrom": [10.5, 10.5, 29.0], "elements": "O Si Si O O Si Si O O Si O O Si O O O O O Si O O O O O O O O O Si O O Si O O O Si Si O O O Si O O O Si O O Si O O Si Si Si O Si O O O O Si O O Si Si Si O Si Si O O O O Hf Hf O Hf Hf O O O Hf Hf O O O O O O O O O O Hf O O O Hf Hf Hf O O O O O O Hf O Hf O O O O O O O O O Hf Hf Hf O O O Hf O O O Hf O O Hf Hf Hf O O Hf O O Hf O O Hf O Hf O O B O B O Pm O O B O O B Pm O B O O B O", "tags": "10001011111010010011000010101010111011110000100001011100011010100010011012111211221212221212222112122111222112121122222121111112121121222211112211111111111111111111", "positions_angstrom": [[8.643, 9.429, 11.743], [2.773, 7.508, 6.176], [5.548, 6.995, 6.98], [3.584, 1.217, 7.921], [3.607, 9.375, 12.626], [3.217, 6.475, 8.686], [10.257, 3.856, 12.298], [1.927, 0.877, 12.852], [4.478, 7.524, 11.066], [4.561, 9.137, 11.347], [8.39, 2.368, 9.44], [2.497, 7.604, 7.775], [3.195, 0.141, 13.55], [8.548, 8.969, 6.018], [0.393, 4.509, 6.754], [0.36, 9.855, 10.45], [6.854, 7.806, 7.492], [10.115, 5.268, 9.117], [3.722, 1.113, 9.541], [4.422, 5.008, 10.326], [9.142, 8.653, 8.588], [6.147, 5.694, 6.218], [2.276, 0.732, 5.788], [8.913, 0.657, 7.555], [0.359, 2.51, 11.62], [10.33, 0.14, 5.41], [2.686, 10.199, 15.027], [8.212, 4.478, 7.462], [10.147, 8.824, 11.66], [4.796, 1.503, 5.638], [8.693, 3.794, 11.872], [2.027, 4.667, 6.708], [2.087, 6.591, 9.976], [7.425, 10.422, 9.618], [2.368, 1.547, 10.311], [0.05, 9.358, 9.008], [5.301, 3.785, 9.679], [3.493, 5.548, 12.776], [6.069, 9.601, 11.716], [6.937, 1.203, 16.39], [6.69, 4.342, 6.919], [7.545, 0.778, 5.294], [4.416, 7.71, 6.023], [2.776, 3.269, 6.298], [7.406, 10.348, 11.247], [5.593, 3.934, 8.061], [2.401, 5.958, 5.74], [9.656, 5.201, 7.57], [9.346, 6.672, 6.959], [7.502, 1.423, 11.665], [8.824, 0.057, 6.023], [1.906, 2.084, 11.778], [0.549, 6.072, 10.288], [10.253, 7.469, 10.699], [1.202, 10.078, 6.116], [2.55, 5.073, 8.196], [4.798, 6.534, 8.34], [0.481, 5.137, 11.591], [4.783, 2.271, 9.934], [6.364, 1.635, 6.051], [6.644, 3.828, 10.538], [6.475, 1.238, 7.634], [7.83, 2.83, 10.921], [3.366, 1.736, 6.405], [7.773, 1.135, 8.617], [0.888, 9.844, 7.706], [4.626, 5.982, 11.686], [8.456, 7.984, 7.284], [6.737, 3.186, 5.806], [6.056, 5.812, 12.39], [4.118, 10.099, 10.062], [1.851, 8.677, 5.522], [4.568, 4.917, 19.481], [4.646, 2.144, 23.28], [7.341, 2.29, 18.472], [10.249, 5.965, 18.27], [1.142, 9.068, 19.379], [2.895, 0.995, 23.704], [1.004, 1.857, 16.212], [4.007, 2.083, 16.29], [2.892, 10.061, 22.177], [6.398, 10.06, 22.175], [9.991, 4.747, 19.976], [4.645, 3.397, 21.698], [5.57, 6.206, 15.196], [6.398, 8.687, 23.645], [9.896, 8.686, 23.656], [8.156, 8.649, 21.693], [0.342, 8.82, 13.056], [2.893, 6.248, 23.705], [6.441, 9.912, 20.136], [4.646, 0.672, 21.889], [9.893, 4.806, 22.181], [8.145, 5.925, 21.885], [6.396, 0.995, 23.703], [2.694, 4.563, 20.052], [1.144, 3.257, 19.48], [4.645, 7.394, 23.277], [5.609, 2.692, 17.195], [1.137, 8.648, 21.693], [8.148, 3.399, 21.696], [9.905, 9.79, 20.067], [8.732, 7.284, 18.638], [9.844, 2.324, 19.005], [1.144, 0.676, 21.888], [2.892, 4.808, 22.183], [4.644, 5.922, 21.89], [8.121, 9.088, 19.188], [8.352, 4.824, 17.762], [6.397, 3.436, 23.651], [6.912, 3.847, 16.053], [8.147, 0.675, 21.885], [6.348, 8.665, 18.049], [6.652, 1.002, 14.064], [1.144, 3.397, 21.701], [2.891, 8.688, 23.645], [6.395, 6.247, 23.704], [8.147, 2.142, 23.278], [6.395, 4.808, 22.18], [8.217, 3.661, 19.57], [4.646, 8.647, 21.693], [4.666, 2.574, 19.092], [2.928, 9.563, 20.069], [6.496, 4.966, 14.152], [1.386, 9.771, 17.506], [1.099, 7.204, 18.876], [5.673, 3.179, 13.757], [8.147, 7.394, 23.276], [10.364, 3.911, 13.874], [9.891, 3.434, 23.655], [8.844, 1.487, 17.287], [2.579, 0.772, 16.753], [1.142, 7.395, 23.277], [8.339, 5.433, 15.315], [9.892, 6.243, 23.705], [9.895, 10.056, 22.178], [9.895, 0.991, 23.706], [1.143, 5.923, 21.889], [4.828, 8.963, 19.433], [5.008, 4.63, 17.619], [9.104, 7.683, 15.344], [0.792, 3.813, 15.648], [2.895, 3.437, 23.656], [1.144, 2.141, 23.283], [2.391, 4.269, 14.5], [10.48, 5.886, 16.15], [7.451, 0.92, 15.145], [6.518, 4.704, 20.048], [3.819, 1.536, 18.915], [9.264, 3.273, 16.219], [10.469, 9.499, 15.251], [4.67, 6.929, 19.148], [4.392, 1.211, 13.499], [5.566, 1.834, 13.801], [8.797, 0.64, 15.171], [2.425, 1.743, 18.912], [2.875, 4.39, 13.233], [6.463, 6.558, 17.209], [2.747, 3.364, 12.291], [8.246, 4.239, 16.375], [1.036, 4.294, 17.784], [4.228, 0.338, 18.326], [9.347, 6.398, 15.524], [8.952, 10.073, 17.677]]}, "structure_after_r2SCAN": {"cell_angstrom": [10.5, 10.5, 29.0], "elements": "O Si Si O O Si Si O O Si O O Si O O O O O Si O O O O O O O O O Si O O Si O O O Si Si O O O Si O O O Si O O Si O O Si Si Si O Si O O O O Si O O Si Si Si O Si Si O O O O Hf Hf O Hf Hf O O O Hf Hf O O O O O O O O O O Hf O O O Hf Hf Hf O O O O O O Hf O Hf O O O O O O O O O Hf Hf Hf O O O Hf O O O Hf O O Hf Hf Hf O O Hf O O Hf O O Hf O Hf O O B O B O Pm O O B O O B Pm O B O O B O", "tags": "10001011111010010011000010101010111011110000100001011100011010100010011012111211221212221212222112122111222112121122222121111112121121222211112211111111111111111111", "positions_angstrom": [[8.64, 9.391, 11.694], [2.773, 7.508, 6.176], [5.548, 6.995, 6.98], [3.584, 1.217, 7.921], [3.52, 9.558, 12.436], [3.217, 6.475, 8.686], [10.303, 4.131, 12.184], [1.927, 1.194, 12.776], [4.53, 7.61, 11.01], [4.581, 9.221, 11.276], [8.42, 2.374, 9.418], [2.497, 7.604, 7.775], [3.199, 0.349, 13.362], [8.548, 8.969, 6.018], [0.393, 4.509, 6.754], [0.1, 10.322, 10.286], [6.854, 7.806, 7.492], [10.115, 5.268, 9.117], [3.779, 1.155, 9.516], [4.521, 5.058, 10.316], [9.142, 8.653, 8.588], [6.147, 5.694, 6.218], [2.276, 0.732, 5.788], [8.913, 0.657, 7.555], [0.513, 2.948, 11.331], [10.33, 0.14, 5.41], [2.714, 10.361, 14.825], [8.212, 4.478, 7.462], [10.241, 9.231, 11.522], [4.796, 1.503, 5.638], [8.728, 3.822, 11.904], [2.027, 4.667, 6.708], [2.185, 6.521, 10.008], [7.384, 10.438, 9.613], [2.435, 1.631, 10.258], [0.05, 9.358, 9.008], [5.361, 3.807, 9.689], [3.692, 5.68, 12.768], [6.069, 9.667, 11.73], [7.267, 1.271, 16.197], [6.69, 4.342, 6.919], [7.545, 0.778, 5.294], [4.416, 7.71, 6.023], [2.776, 3.269, 6.298], [7.422, 10.364, 11.235], [5.593, 3.934, 8.061], [2.401, 5.958, 5.74], [9.656, 5.201, 7.57], [9.346, 6.672, 6.959], [7.618, 1.431, 11.65], [8.824, 0.057, 6.023], [1.977, 2.342, 11.638], [0.577, 6.255, 10.166], [10.688, 7.969, 10.264], [1.202, 10.078, 6.116], [2.55, 5.073, 8.196], [4.798, 6.534, 8.34], [0.203, 5.615, 11.584], [4.853, 2.29, 9.93], [6.364, 1.635, 6.051], [6.716, 3.839, 10.526], [6.475, 1.238, 7.634], [7.906, 2.846, 10.912], [3.366, 1.736, 6.405], [7.773, 1.135, 8.617], [0.888, 9.844, 7.706], [4.776, 6.086, 11.625], [8.456, 7.984, 7.284], [6.737, 3.186, 5.806], [6.242, 5.94, 12.242], [4.194, 10.138, 9.956], [1.851, 8.677, 5.522], [4.901, 4.955, 19.248], [4.984, 2.196, 23.017], [7.675, 2.355, 18.237], [10.54, 6.04, 18.033], [1.469, 9.087, 19.169], [3.233, 1.048, 23.441], [1.105, 1.883, 16.12], [4.268, 2.103, 16.083], [3.231, 10.114, 21.913], [6.736, 10.112, 21.912], [10.31, 4.816, 19.718], [4.984, 3.449, 21.435], [5.848, 6.3, 15.065], [6.736, 8.739, 23.382], [10.234, 8.738, 23.393], [8.495, 8.701, 21.43], [0.512, 9.152, 12.859], [3.232, 6.3, 23.442], [6.789, 9.956, 19.855], [4.984, 0.724, 21.626], [10.231, 4.858, 21.918], [8.483, 5.977, 21.622], [6.735, 1.047, 23.44], [3.019, 4.619, 19.788], [1.464, 3.334, 19.259], [4.983, 7.447, 23.014], [5.901, 2.717, 16.963], [1.476, 8.701, 21.43], [8.486, 3.451, 21.433], [10.219, 9.839, 19.774], [9.027, 7.37, 18.322], [10.166, 2.399, 18.754], [1.483, 0.728, 21.624], [3.23, 4.86, 21.92], [4.982, 5.974, 21.627], [8.449, 9.186, 18.834], [8.597, 4.917, 17.525], [6.735, 3.489, 23.388], [7.187, 3.902, 15.801], [8.486, 0.728, 21.622], [6.67, 8.728, 17.745], [6.687, 1.049, 13.961], [1.482, 3.45, 21.438], [3.229, 8.74, 23.382], [6.734, 6.299, 23.44], [8.486, 2.194, 23.015], [6.734, 4.861, 21.917], [8.526, 3.723, 19.323], [4.985, 8.699, 21.43], [4.983, 2.622, 18.862], [3.266, 9.607, 19.803], [6.709, 5.052, 13.999], [1.674, 9.789, 17.281], [1.407, 7.23, 18.656], [5.803, 3.272, 13.601], [8.485, 7.447, 23.013], [10.629, 4.102, 13.717], [10.229, 3.487, 23.391], [9.213, 1.614, 17.021], [2.778, 0.855, 16.597], [1.48, 7.448, 23.014], [8.575, 5.57, 15.123], [10.23, 6.295, 23.442], [10.234, 10.109, 21.915], [10.233, 1.044, 23.443], [1.481, 5.975, 21.626], [5.173, 9.018, 19.16], [5.356, 4.671, 17.398], [9.507, 7.777, 15.038], [1.034, 3.891, 15.51], [3.233, 3.489, 23.393], [1.483, 2.194, 23.02], [2.677, 4.258, 14.412], [10.747, 5.938, 15.93], [7.658, 0.992, 14.912], [6.851, 4.773, 19.803], [4.132, 1.589, 18.677], [9.513, 3.391, 15.972], [10.665, 9.671, 15.109], [5.058, 6.969, 18.877], [4.466, 1.332, 13.277], [5.651, 1.926, 13.657], [9.001, 0.725, 14.797], [2.734, 1.816, 18.674], [3.092, 4.488, 13.144], [6.746, 6.587, 17.07], [2.895, 3.58, 12.108], [8.493, 4.359, 16.134], [1.345, 4.368, 17.554], [4.536, 0.399, 18.082], [9.642, 6.492, 15.28], [9.314, 10.158, 17.305]]}, "notes_on_the_results": {"known_limit": "Where our DFT code holds a lanthanide's 4f shell in the core, it uses pslibrary's PAW files with an added f projector. That projector was set by agreement with VASP, so a repeat in VASP isn't wholly independent. "}, "run_times": ["melt and quench of 2 cells with the learned potential PET-MAD, 64 runs (164 atoms): 3,337 to 7,454 s each on 4 vCPUs (AMD EPYC).", "r²SCAN relaxation in our DFT code, 128 runs (164 atoms): 127 to 736 s each on 16 vCPUs (AMD EPYC, Intel Xeon).", "HSE06 single point in our DFT code, 4 runs (164 atoms): 388 to 731 s each on 16 vCPUs (AMD EPYC, Intel Xeon)."]}